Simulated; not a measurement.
{"step": "CCHCHCHCHC* → 2 CHCHC*", "face": "Ru(10-15)", "about": "Part of a network of reactions for the thermal atomic layer deposition of Ru on itself. The slab was cut from the crystal at rev-vdW-DF2's lattice (a = 2.711, c = 4.276 Å), and is 7.2 Å thick, with its lowest 50% of atoms held. It has narrow (0001) terraces, between steps of both close-packed sorts. In rev-vdW-DF2's tests of this slab with Cl, CO and an adatom, a finer k-mesh than the energies' moved an energy of adsorption by up to 0.01 eV (0.6%), a wider cell (where the site was the same) by 0.01 eV (0.6%), and more held layers by 0.13 eV (7.0%), where the percentages are of those energies' mean size.", "method": "Plane-wave PAW DFT in our DFT code. rev-vdW-DF2 made the structures and vibrations, from starts that learned potentials proposed, and r²SCAN+rVV10, optB88-vdW and RPBE are single points on those structures. optB88-vdW is close kin to rev-vdW-DF2, so their agreement shows little, and RPBE has no dispersion, so it binds large fragments too weakly. A star marks what is adsorbed. Each fragment is alone in its cell on a clean face, where a film that grows is crowded and rough. Energies are electronic, with no zero-point energy unless they say so. The slab is Ru80, with its lowest 40 atoms held, in a cell of 1.35 nm² by 22.5 Å, with a dipole correction. Its k-mesh is 2×2 shifted for structures and 3×3 for energies, which are extrapolated from a Gaussian smearing of 0.2 eV. Each energy had a search for lower electronic states. rev-vdW-DF2's also tested for a magnet, and the other methods have spin only where it found one. Wavenumbers are with the slab held still, so by the reduced mass the stretch of a bond to one of its atoms is too low, by up to about half where that atom is much the lighter. Reactants and products are each at their lowest found, and apart, from runs that aren't among those timed here. Atoms count as bonded within 1.22 times the sum of their covalent radii plus 0.1 Å, and hollows of different stacking aren't told apart.", "search": "The learned potential PET-MAD began 18 scans and 40 guesses with the bonds half made, and refined the lowest, which it also tried at 24 other places. Another learned potential climbed from 32 copies of the lowest tops. DFT tried 1 of the lowest paths, and a lower one may exist. Moves between sites and conformers are taken to be faster than the step. One calculator jumped between all these structures, which is the likely cause of any warning on its trajectory's energy.", "known_errors": ["Against 15 barriers of small molecules on Ru, Rh, Ir and NiAl, derived from measurements (three are those of functionals that match molecular beams, one of them RPBE), the mean absolute error was 0.41 eV (46% of the mean size) in rev-vdW-DF2, 0.50 (55%) in r²SCAN+rVV10, 0.35 (39%) in optB88-vdW and 0.16 (18%) in RPBE. On average rev-vdW-DF2 put the 7 from the gas 0.56 eV (77%) too low, the 5 splittings on the surface 0.29 eV (31%) too low and the 3 recombinations 0.28 eV (22%) too high. In rev-vdW-DF2, 29 differences between them of over 0.2 eV (0.87 on average) were 58% off, and 86% had the right sign. So rev-vdW-DF2 missed our pass mark (0.2 eV and 25%, with differences under 50% off and 85% right in sign). RPBE met it. Trends between faces are barely tested. No measured case had a halogen, a precursor or a large ligand, or was on Mo or a silicide.", "A random 162 steps were searched again on PET-MAD alone, about three times as hard and from another seed. In rev-vdW-DF2 its top was over 0.1 eV lower (about 14% of a typical barrier) in 24, and that much higher in 11. Only 10 of the lower ones were converged saddles that lead to the products, and those were at most 0.5 eV lower.", "As a test of the program alone, VASP made r²SCAN+rVV10 single points on the same structures for 1099 steps of smaller fragments without spin. Its barriers differed from our DFT code's by a mean 0.004 eV (0.6% of their mean size), and by at most 0.03."], "outcome": "The top is a saddle that was converged on DFT's forces, with a negative curvature along its mode. DFT relaxations from its two sides gave the structures before and after it. Those could stop at 0.05 eV/Å, so either may be a shelf and no true minimum.", "top_above_the_reactants_eV": {"rev-vdW-DF2": 0.71, "r²SCAN+rVV10": 0.71, "optB88-vdW": 0.74, "RPBE": 0.74, "range": "0.03 eV, 4% of their mean size (0.03 eV without RPBE)"}, "reaction_energy_eV": {"rev-vdW-DF2": -0.13, "r²SCAN+rVV10": -0.26, "optB88-vdW": -0.11, "RPBE": -0.17, "range": "0.15 eV, 90% of their mean size (0.15 eV without RPBE)", "signs": "agree"}, "rates": {"about": "By transition-state theory, at kT/h over the highest in free energy of the top and the two sides, with no tunnelling, diffusion or count of equivalent paths. Where two fragments meet, a constant is per site, and is to be multiplied by both coverages. The adsorbate's atoms vibrate harmonically on a rigid slab, with imaginary modes and those under 50 cm⁻¹ raised to that, which understates the entropy of what is loosely bound.", "°C": [200, 300, 400], "forward": {"rev-vdW-DF2_zero_point_change_to_the_top_eV": -0.06, "rev-vdW-DF2_prefactor_over_the_top_at_300_°C_per_s": "5.8e+12", "log10_rate_constant_per_s": {"rev-vdW-DF2": [5.8, 7.1, 8.0], "r²SCAN+rVV10": [5.8, 7.0, 7.9], "optB88-vdW": [5.5, 6.8, 7.7], "RPBE": [5.5, 6.8, 7.7], "range": [0.3, 0.3, 0.3], "range_without_RPBE": [0.3, 0.3, 0.3]}}, "backward": {"rev-vdW-DF2_zero_point_change_to_the_top_eV": 0.02, "rev-vdW-DF2_prefactor_over_the_top_at_300_°C_per_s": "4.8e+12", "log10_rate_constant_per_s": {"rev-vdW-DF2": [3.6, 5.2, 6.3], "r²SCAN+rVV10": [2.2, 4.0, 5.3], "optB88-vdW": [3.4, 5.0, 6.2], "RPBE": [2.8, 4.6, 5.8], "range": [1.4, 1.2, 1.0], "range_without_RPBE": [1.4, 1.2, 1.0]}}}, "in_rev-vdW-DF2": {"apart": {"CCHCHCHCHC*": "C to 3 Ru (×2); C to 1 Ru (×4)", "CHCHC*": "C to 3 Ru; C to 1 Ru; C to 2 Ru"}, "along_the_path": {"before": {"eV_against_the_top_on_the_structures_mesh": -0.7, "parting_C4–C6_Å": 1.45, "bonded": "C to 3 Ru (×2); C to 1 Ru (×4)"}, "top": {"eV_against_the_top_on_the_structures_mesh": 0.0, "parting_C4–C6_Å": 1.92, "bonded": "C to 3 Ru (×2); C to 1 Ru (×2); C to 2 Ru (×2)"}, "after": {"eV_against_the_top_on_the_structures_mesh": -0.59, "parting_C4–C6_Å": 2.76, "bonded": "C to 3 Ru (×2); C to 1 Ru (×2); C to 2 Ru (×2)"}}, "at_the_top": {"bonds_to_the_slab_Å": {"C1–Ru(s)": [2.02, 2.04, 2.06], "C2–Ru(s)": [2.44], "C4–Ru(s)": [2.08, 2.43], "C6–Ru(s)": [2.08, 2.42], "C8–Ru(s)": [2.44], "C10–Ru(s)": [2.02, 2.04, 2.06]}, "own_bonds_Å": {"C1–C2": 1.44, "C2–C4": 1.42, "C4–C6": 1.92, "C6–C8": 1.42, "C8–C10": 1.44}, "bader_charge_e": -1.35, "bader_charges_e": {"C1": -0.47, "C2": -0.07, "C4": -0.24, "C6": -0.24, "C8": -0.07, "C10": -0.47}, "work_function_eV": {"clean": 4.87, "with_it": 4.46}, "d_band_centre_of_the_bonded_atoms_when_clean_eV": -1.45, "largest_move_of_a_slab_atom_Å": 0.17, "wavenumbers_cm-1": "470i 147 255 260 300 368 397 401 457 476 501 504 657 674 758 759 838 885 1024 1059 1138 1139 1177 1231 1318 1328 2999 3000 3038 3048", "structure_Å": "C1 0.00 0.00 0.01; C2 0.80 -0.20 1.18; H3 0.47 -0.96 1.91; C4 1.86 0.69 1.51; H5 2.36 0.57 2.47; C6 1.65 2.60 1.51; H7 2.11 2.82 2.48; C8 0.42 3.24 1.18; H9 -0.06 3.91 1.91; C10 -0.31 2.87 0.00; Ru(s) 0.52 -1.26 -1.51; Ru(s) 0.24 1.48 -1.40; Ru(s) -1.91 -0.15 -0.63; Ru(s) 2.76 -0.92 -0.07; Ru(s) 2.63 1.74 -0.11; Ru(s) 2.19 4.36 -0.07; Ru(s) -0.08 4.22 -1.51; Ru(s) -2.21 2.61 -0.63"}}, "run_times": ["a search for a fragment's poses with the learned potential PET-MAD (90 atoms): 759 s on 16 vCPUs (AMD EPYC).", "a search for a step's saddles with the learned potential PET-MAD (90 atoms): 897 s on 16 vCPUs (Intel Xeon).", "rev-vdW-DF2 search for a saddle and its ends in our DFT code, with the learned potential PET-MAD choosing the steps (90 atoms): 528 s on 16 vCPUs (Intel Xeon).", "rev-vdW-DF2 relaxation of a slab in our DFT code (80 atoms): 45 s on 16 vCPUs (AMD EPYC).", "rev-vdW-DF2 single point on a slab in our DFT code, with a search for lower electronic states, 3 runs (80 to 90 atoms): 29 to 514 s each on 16 vCPUs (AMD EPYC).", "r²SCAN+rVV10 single point on a slab in our DFT code, with a search for lower electronic states, 2 runs (80 to 90 atoms): 156 to 690 s each on 16 vCPUs (AMD EPYC, Intel Xeon).", "optB88-vdW single point on a slab in our DFT code, with a search for lower electronic states, 2 runs (80 to 90 atoms): 54 to 65 s each on 16 vCPUs (AMD EPYC).", "RPBE single point on a slab in our DFT code, with a search for lower electronic states, 2 runs (80 to 90 atoms): 37 to 45 s each on 16 vCPUs (AMD EPYC).", "searches for saddles and their ends with a learned potential, and not DFT (90 atoms): 48 s on one shared H100.", "rev-vdW-DF2 force constants of an adsorbate by finite differences in our DFT code, 2 runs (90 atoms): 729 to 1,042 s each on 16 vCPUs (AMD EPYC)."]}